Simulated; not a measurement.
{"formula": "C6H8N10S2Zn", "space_group": "P-1", "property": "relaxed structure and formation energy", "method": {"name": "r²SCAN+rVV10", "program": "dft", "known_error": "On molecular and organic crystals with hydrogen in our tests, none with a Hubbard U, it put 14 formation energies 0.1 eV per atom below their measured enthalpies, and made volumes 5% too small, on average. Its competing phases and elements may have used any of our builds. Put on one zero, their energies agreed within 0.13 meV per atom in nine of ten, but about one magnetic run in fifty ended in another state."}, "notes": ["DFT took every step of the relaxation. No distortion of lower symmetry was looked for, except any that an order of spins or orbitals brings, so the crystal may be unstable against one.", "The hull is built from a list of measured and predicted phases of these elements, in the same method. Most of those were relaxed by a learned potential and then loosely by DFT, which in a few left the potential's cell as it was.", "The formation energy leaves out zero-point energy, which matters with so much hydrogen, and in our tests those of compounds rich in N–H bonds lay 0.06 to 0.19 eV per atom below their measured enthalpies.", "The cohesive energy is relative to free atoms, and not to free molecules.", "An organic compound can lie far above the hull and still keep, since its bonds change only over high barriers.", "The groups are judged by their atoms' distances, and leave out bonds to metals.", "A label such as C1 counts that element's sites, in the structure's order.", "The formation energy is relative to hcp Zn, graphite, N₂ molecules, H₂ molecules and orthorhombic S₈.", "Our list of phases has no other structure of this formula, so none was compared.", "r²SCAN makes azides too stable beside N₂. In our tests without dispersion, 11 metal azides all came out below their measured formation enthalpies (Gray and Waddington, 1956, Proc. R. Soc. Lond. A 235, 106), by 0.5 to 1.1 eV for each N₃ group. So an azide can seem stable though the real one would release energy by giving off N₂.", "In a crystal of molecules, the gap in r²SCAN+rVV10 was typically 35 to 45% narrower than by G₀W₀ in our tests."], "caution": "Some of these results are doubtful; see the notes after them.", "structure": {"cell": {"a": 7.843, "b": 8.174, "c": 9.951, "alpha": 95.28, "beta": 99.31, "gamma": 98.97}, "sites": [["Zn", "2i", 0.2174, 0.2946, 0.2818], ["C", "2i", 0.0904, 0.6979, 0.9326], ["C", "2i", 0.1051, 0.9472, 0.8547], ["C", "2i", 0.1665, 0.6224, 0.4053], ["C", "2i", 0.1978, 0.7415, 0.5139], ["C", "2i", 0.2349, 0.7771, 0.0209], ["C", "2i", 0.2889, 0.4765, 0.5631], ["N", "2i", 0.0152, 0.7926, 0.8395], ["N", "2i", 0.0678, 0.0627, 0.7733], ["N", "2i", 0.2168, 0.4723, 0.4319], ["N", "2i", 0.2894, 0.1002, 0.3645], ["N", "2i", 0.3152, 0.3596, 0.9234], ["N", "2i", 0.3293, 0.3898, 0.0409], ["N", "2i", 0.346, 0.3485, 0.6186], ["N", "2i", 0.3468, 0.4264, 0.1615], ["N", "2i", 0.3989, 0.0234, 0.334], ["N", "2i", 0.4973, 0.0532, 0.6921], ["H", "2i", 0.0515, 0.9604, 0.2893], ["H", "2i", 0.0338, 0.5676, 0.9257], ["H", "2i", 0.1369, 0.1802, 0.7981], ["H", "2i", 0.1086, 0.6358, 0.3013], ["H", "2i", 0.175, 0.8685, 0.5186], ["H", "2i", 0.318, 0.7288, 0.0995], ["H", "2i", 0.3485, 0.2425, 0.5578], ["H", "2i", 0.4116, 0.3653, 0.7163], ["S", "2i", 0.2974, 0.6671, 0.6585], ["S", "2i", 0.2834, 0.9821, 0.9884]], "relaxed_in": "r²SCAN+rVV10", "before_relaxation": {"source": "a measured one from the Crystallography Open Database", "space_group": "P-1", "cell": {"a": 8.096, "b": 8.4, "c": 10.066, "alpha": 96.49, "beta": 100.66, "gamma": 96.88}, "sites": [["Zn", "2i", 0.2296, 0.2887, 0.2701], ["C", "2i", 0.0868, 0.6968, 0.9346], ["C", "2i", 0.0995, 0.9306, 0.8534], ["C", "2i", 0.1766, 0.6139, 0.392], ["C", "2i", 0.1962, 0.7276, 0.4978], ["C", "2i", 0.2352, 0.7652, 0.0113], ["C", "2i", 0.2849, 0.4728, 0.5514], ["N", "2i", 0.0062, 0.7892, 0.8445], ["N", "2i", 0.0579, 0.0446, 0.7756], ["N", "2i", 0.2265, 0.4669, 0.4199], ["N", "2i", 0.3014, 0.1005, 0.3536], ["N", "2i", 0.3184, 0.3406, 0.9134], ["N", "2i", 0.3327, 0.3684, 0.0289], ["N", "2i", 0.3412, 0.3506, 0.6102], ["N", "2i", 0.3512, 0.4038, 0.1481], ["N", "2i", 0.4122, 0.0255, 0.3292], ["N", "2i", 0.4844, 0.0496, 0.6902], ["H", "2i", 0.0349, 0.9727, 0.2847], ["H", "2i", 0.0395, 0.5921, 0.9411], ["H", "2i", 0.1241, 0.1351, 0.7859], ["H", "2i", 0.1319, 0.6314, 0.3038], ["H", "2i", 0.1674, 0.831, 0.4931], ["H", "2i", 0.3018, 0.7165, 0.076], ["H", "2i", 0.341, 0.2596, 0.5614], ["H", "2i", 0.3779, 0.3623, 0.697], ["S", "2i", 0.2822, 0.6581, 0.645], ["S", "2i", 0.2857, 0.9567, 0.9735]]}}, "values": {"formation_energy_eV_per_atom": 0.048, "energy_above_hull_meV_per_atom": 295, "cohesive_energy_eV_per_atom": 4.42, "band_gap_eV": 3.64, "gap_is_direct": false, "least_direct_gap_eV": 3.65, "density_g_per_cm3": 1.88, "volume_Å3_per_atom": 11.43, "magnetic_order": "none", "covalent_groups_of_non_metals_per_formula_unit": {"C3H4N2S": 2, "N3": 2}, "dimensions_of_bonding": 0, "is_polar": false, "nearest_neighbours_Å": {"N–H": 1.01, "C–H": 1.08, "N–N": 1.15, "C–N": 1.33, "C–S": 1.73, "Zn–N": 1.97}, "neighbours": {"Zn": "4 N at 1.97 to 2.00 Å [ZnN₄ tetrahedron, angles 100 to 125°]", "C1 and C3": "1 H at 1.08 Å, 1 C at 1.35 Å and 1 N at 1.38 Å (C–C–N 116°)", "C2 and C6": "2 N at 1.33 to 1.34 Å (124 to 125° apart) and 1 S at 1.73 to 1.74 Å", "C4 and C5": "1 H at 1.08 Å, 1 C at 1.35 Å and 1 S at 1.73 Å (C–C–S 110°)", "N1 and N3": "2 C at 1.33 to 1.38 Å (111° apart) and 1 Zn at 1.99 to 2.00 Å", "N2 and N7": "2 H at 1.01 to 1.02 Å (119 to 121° apart) and 1 C at 1.33 to 1.34 Å", "N4 and N8": "1 N at 1.19 to 1.20 Å and 1 Zn at 1.97 to 1.98 Å (N–N–Zn 124 to 127°)", "N5 and N10": "1 N at 1.15 to 1.16 Å", "N6 and N9": "2 N at 1.15 to 1.20 Å (178° apart)", "H1, H3 and H7": "1 N at 1.01 to 1.02 Å, facing 1 N at 2.02 to 2.10 Å (N–H···N 150 to 153°)", "H2, H4, H5 and H6": "1 C at 1.08 Å", "H8": "1 N at 1.01 Å, facing 1 N at 2.31 Å (N–H···N 132°)", "S1 and S2": "2 C at 1.73 to 1.74 Å (90° apart)"}, "lowest_mixture_of_other_formulas": [{"formula": "C3H6N6", "space_group": "P2_1/c", "share_of_atoms": 0.593, "formation_energy_eV_per_atom": -0.23}, {"formula": "N2", "space_group": "P4_2/mnm", "share_of_atoms": 0.118, "formation_energy_eV_per_atom": -0.047, "structure_is_from": "the Materials Project"}, {"formula": "(NH4)2S5", "space_group": "P2_1/c", "share_of_atoms": 0.111, "formation_energy_eV_per_atom": -0.3, "structure_is_from": "the Materials Project"}, {"formula": "C", "share_of_atoms": 0.104}, {"formula": "ZnS", "space_group": "F-43m", "share_of_atoms": 0.074, "formation_energy_eV_per_atom": -0.973, "structure_is_from": "the Materials Project"}], "energy_above_that_mixture_meV_per_atom": 295}, "measured": ["The calculation began from the structure of COD 2229186 (doi:10.1107/S1600536810053766).", "Measured: volume 12.25 Å³/atom (295 K, diffraction)."], "notes_on_the_results": {"notes": ["Its volume ends 7% smaller than in the measured structure from which it began. The calculation leaves out thermal and zero-point expansion.", "The strongest bonds, judged by their lengths, form separate ZnC₆N₁₀H₈S₂ groups, and the shortest contact between those is H–H at 2.01 Å. Between atoms other than H it is N–N at 2.95 Å.", "Started from a learned potential's guess instead, DFT ends with 52 of the 54 atoms over 0.15 Å from the places that are given, by up to 0.78 Å for N, in a cell that is strained by up to 11%. That is 36 meV lower for all 54 atoms together, though on another k-mesh.", "The relaxed crystal is itself among the listed phases, and the Materials Project or the COD lists a sample in its space group.", "No moments survive from a start with parallel spins.", "The band gap is indirect, from the zone-boundary point k = (0, 0.5, 0) to Γ. The least direct gap lies at a point near k = (0.02, −0.23, 0.18). Here k is in the reciprocal axes of the conventional cell."]}, "run_times": {"relaxation_and_ground_state": ["The learned potential PET-MAD, first guess at the structure, which DFT may not use (54 atoms): 37 s on 4 vCPUs (Intel Xeon).", "r²SCAN+rVV10 single point, 2 runs (54 atoms, 18 k-points, spin-polarised): 18 to 22 s each on 16 vCPUs (Intel Xeon).", "r²SCAN+rVV10 relaxation, 6 runs (54 atoms): from 16 s (18 k-points, 2 steps) to 64 s (18 k-points, 17 steps) on 16 vCPUs, summing to 3.4 min.", "r²SCAN+rVV10 single point with band energies, 3 runs (54 atoms, 18 k-points): from 8 s (bands at 15 k-points) to 20 s (bands at 31 k-points) on 16 vCPUs, summing to 48 s.", "Together these used 80 vCPU-minutes."]}}